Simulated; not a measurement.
{"formula": "Bi2NbO5F", "space_group": "Pca2_1", "property": "orbital make-up of the electronic states", "method": {"name": "r²SCAN, with Löwdin's projections of the states", "program": "our DFT code", "known_error": "In our tests on 61 crystals, our DFT code and VASP agreed within 0.05 eV on a centre and 1 point on a share nine times in ten, but another choice of orbitals often changes a share by 10 to 60% of itself, and typically moves a centre by 0.1 eV, or by 0.3 for an early metal's d and 0.7 for a metal's p."}, "notes": ["Our DFT code projects the states on free atoms' orbitals, made orthogonal by Löwdin's method, and our own script averages over energy, so counts and shares are approximate.", "A shell's centre is the mean energy of the middle 80% of its filled states, over all its element's atoms, and its marks are the means around their 10% and 90% points. Its count includes its share of the bonds, so a formally empty shell has one too.", "What a shell has below the lowest energy that is counted, as in the 2s bands of N, O and F, is left out, so its count can be short.", "Energies are from the valence-band top, and states are counted down to −12 eV, or −17 for Bi 6s. A shell may have gaps between its marks, so its centre is a mean and needn't be a level. Weight in a distant band can pull a mark far out, and the centre too.", "The shares of the highest filled and the lowest empty state are means over any states that are degenerate with them. Those within 0.3 eV can differ, since a flatter band nearby can outweigh that state.", "The rest of the states lies in shells that aren't named, such as most elements' outer s, or in no orbital, as between the atoms. Most metals' empty p shells aren't projected on, so their neighbours' counts and shares take in part of that weight.", "These states are calculated without spin–orbit coupling, which would split Bi 6p.", "The remaining notes are on the crystal's structure and ground state.", "With spin–orbit coupling a gap in r²SCAN is usually too narrow, so it needn't be nearer the real one than the gap without."], "caution": "The crystal's structure or ground state is in some doubt; see the notes after the results.", "values": {"filled_shells": {"Bi 6s": {"electrons_per_atom": 1.8, "centre_eV": -8.41, "lower_mark_eV": -10.2, "upper_mark_eV": -1.4}, "Bi 6p": {"electrons_per_atom": 1.3, "centre_eV": -3.8, "lower_mark_eV": -5.6, "upper_mark_eV": -1.6}, "Nb 4d": {"electrons_per_atom": 2.5, "centre_eV": -3.81, "lower_mark_eV": -5.3, "upper_mark_eV": -1.9}, "O 2p": {"electrons_per_atom": 4.9, "centre_eV": -2.59, "lower_mark_eV": -5.3, "upper_mark_eV": -0.9}, "F 2p": {"electrons_per_atom": 5.6, "centre_eV": -4.1, "lower_mark_eV": -5.5, "upper_mark_eV": -2.2}}, "shares_within_0.3_eV_of_the_valence_band_top_percent": {"O 2p": 97, "Bi 6s": 1, "Nb 4d": 1, "the rest": 1}, "shares_within_0.3_eV_of_the_conduction_band_bottom_percent": {"Nb 4d": 86, "O 2p": 9, "Bi 6p": 3, "the rest": 2}, "shares_of_the_highest_filled_state_percent": {"O 2p": 97, "Bi 6s": 1, "the rest": 1}, "shares_of_the_lowest_empty_state_percent": {"Nb 4d": 87, "O 2p": 6, "Bi 6p": 4, "the rest": 2}}, "structure": {"cell": {"a": 5.422, "b": 16.678, "c": 5.421}, "sites": [["Bi", "4a", 0.0035, 0.0757, 0], ["Bi", "4a", 0.0241, 0.5769, 0.463], ["Nb", "4a", 0.0099, 0.7495, 0.0049], ["O", "4a", 0.0726, 0.6399, 0.0295], ["O", "4a", 0.2129, 0.7818, 0.3066], ["O", "4a", 0.219, 0.2495, 0.2388], ["O", "4a", 0.2397, 0.5005, 0.733], ["O", "4a", 0.2486, 0.9963, 0.7582], ["F", "4a", 0.0476, 0.1205, 0.5166]], "relaxed_in": "r²SCAN", "starting_structure": "a calculated one from the Alexandria database"}, "ground_state": {"method": "r²SCAN", "program": "our DFT code", "energy_above_hull_meV_per_atom": 0, "magnetic_order": "none"}, "notes_on_the_results": {"notes": ["The remaining notes are on the crystal's structure and ground state.", "The ground state's band edges weren't searched for again with spin–orbit coupling, so its gap with that may be too wide.", "Without spin–orbit coupling, a wide gap in r²SCAN of an oxide of Bi is typically within about 10% of the measured edge of absorption."]}, "run_times": {"this_property": ["Our DFT code, r²SCAN single point with density of states (36 atoms, 75 k-points, 400-point k-mesh for the density of states): 2.7 min on 16 vCPUs (AMD EPYC)."]}}